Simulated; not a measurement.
{"title": "On fluorinated α-Al₂O₃(0001), with 10.2 F per nm², SnCl₄ hands one Cl to one Al atom, and leaves with one of the surface's halogen atoms", "sort": "barrier of a ligand exchange", "process": "A model of a step in thermal atomic layer etching. Materials and reagents are varied systematically, so this pair needn't be a known or workable etch.", "equation": "F* + SnCl₄ → Cl* + SnFCl₃", "notation": "A star marks what is bound to the surface. Each gas is the one written molecule, though some would condense or form dimers, as those of Al and Ga do strongly.", "surface": "fluorinated α-Al₂O₃(0001), with 10.2 F per nm². The reacting atom is one of the top Al atoms, chosen for its bonds to F. It starts with 2 O and 2 F as neighbours, of which 1 F is terminal. Only paths that hand the ligand to that atom were searched.", "series": [{"series": "On fluorides and fluorinated surfaces, SnCl₄ hands one Cl to a metal atom, and leaves with one of the surface's halogen atoms", "what_changes": "the surface", "here": "fluorinated α-Al₂O₃(0001), with 10.2 F per nm²"}, {"series": "On surfaces of Al₂O₃ that end in a halide, SnCl₄ hands one Cl to a metal atom, and leaves with one of the surface's halogen atoms", "what_changes": "the face or the site", "here": "fluorinated α-Al₂O₃(0001), with 10.2 F per nm²"}, {"series": "On fluorinated α-Al₂O₃(0001), with 10.2 F per nm², a reagent hands one Cl to one Al atom, and leaves with one of the surface's halogen atoms", "what_changes": "the reagent", "here": "SnCl₄"}, {"series": "On fluorinated α-Al₂O₃(0001), with 10.2 F per nm², MCl₄ hands one Cl to one Al atom, and leaves with one of the surface's halogen atoms", "what_changes": "the central atom M", "here": "Sn"}], "method": {"slab": "The slab was cut from the bulk crystal, with 4 Al–O₃–Al layers, of which the lowest is held. Some of the top layer's O were each exchanged for two F, at places that were sought with the learned potential PET-MAD and ranked in r²SCAN+rVV10. Its back has the same ending, which is held too. For this record DFT relaxed all but the 42 held atoms of the slab's 154 (Al₅₆O₇₀F₂₈), in a periodic cell of 12.58 by 12.58 Å at 120° (1.37 nm²) that is 30 Å high.", "dft": "Plane-wave PAW DFT, with a cutoff of 570 eV (around which the plane waves fade out), the Γ point alone, Gaussian smearing of 0.02 eV and a dipole correction. Each gas is one molecule in a box, at the same cutoff. Structures were converged on r²SCAN+rVV10's own forces, to 0.03 eV/Å unless a doubt says otherwise, by our optimiser, in which a learned potential only chooses the next point. Each energy is then a single point with a search for lower electronic states, magnetic ones included. The values in HSE06-D3(BJ), rev-vdW-DF2, RPBE and ωB97M-V are such single points on r²SCAN+rVV10's structures, and not those methods' own minima or saddles. RPBE has no dispersion term, so can put a state that dispersion binds, as it does a large adsorbed molecule, far too high.", "search": "Paths were searched with the potential PET-MAD (PET-MAD-S 1.6, learned from r²SCAN without spin), with D3(BJ) added. From 60 choices of reacting atoms it relaxed 224 poses with the bonds half made, tried to climb from 40 of them to saddles, and drove the bonds from 20 other starts, and found 12 paths, repeats included. The choices were of these sorts: Sn goes to a terminal F of the same Al atom; Sn goes to a terminal F that isn't bonded to that Al atom; Sn goes to a bridging F of the same Al atom; Sn goes to a bridging F that isn't bonded to that Al atom. 2 of the lowest paths were then tried in DFT. The record gives one that runs downhill from the gas if there is one, and otherwise the lowest, preferring those without side reactions. A lower path, or another reaction altogether, may exist. Any barrier between the gas and the path's start wasn't searched for in DFT. Where a path's products lie above its saddle, it was ranked mostly by their energy in the potential.", "zero_point_terms": "They are harmonic, from the vibrations of 10 atoms at and around the reacting bonds, with all the others held.", "warnings": "The optimiser's points go through the program's interface for dynamics, which can warn of a trajectory's energy whenever the search jumps to an unrelated structure. A real change of electronic state at a given structure shows against its single point, and is then listed as a doubt."}, "known_errors": ["This sort missed our check against the temperatures at which chlorosilanes begin to exchange Cl for F on fluoride powders, which tests only an order. Over 14 cases, the path's highest point over the free reagent in r²SCAN+rVV10 put 16 of 22 like pairs (73%) in the measured order, where the mark was 75% and chance gives 50%. No other reagent or sort of surface was tested. Si(CH₃)₄, which doesn't react, lay above SiCl₄ on 5 of the 5 fluorides that have both values, where the mark was 5 of 6. No single step's measured barrier was found.", "A search with twice the effort and another seed led DFT to a highest saddle or a product over 0.1 eV lower in 8 of 28 repeated cases (by up to 1.19 eV), and to another sort of outcome in 3. On bare oxides alone, it found a lower one in 4 of 7. A finer k-mesh changed 14 cases' energies by 0.003 eV on average (0.4% of their mean size), and by at most 0.01.", "Molecules and crystals passed our check of the changes between like cases, against measured or tabulated enthalpies, which include the vibrations that these energies lack. r²SCAN+rVV10's mean errors, with their shares of the enthalpies' mean size, were 0.17 eV (5%) for 19 sublimations of halides, 0.10 eV (9%) for 13 gaseous dimers and adducts, 0.31 eV (33%) for 9 gas reactions that each exchange two to four F for Cl (half of it from InF₃ alone) and 0.33 eV (35%) for 4 reactions that form gaseous acetylacetonates. In the first two groups its values mostly lie above the enthalpies. On r²SCAN+rVV10's structures the four shares were 4, 8, 50 and 52% in HSE06-D3(BJ); 11, 10, 39 and 46% in rev-vdW-DF2; 43, 42, 41 and 53% in RPBE; 4, 5, 35 and 24% in ωB97M-V.", "Energies are electronic ones, extrapolated to no smearing, with no zero-point, thermal or entropy terms and no spin–orbit coupling. They hold for this slab and coverage, and the slab's size wasn't varied for this case.", "No deeper bound state was searched for in this case."], "reacting_bonds": {"site_and_mechanism": "Sn goes to a terminal F of the same Al atom", "bonds_to_form": ["Cl158–Al144", "Sn155–F153"], "bonds_to_break": ["Sn155–Cl158"], "bonds_free_to_break_or_stay": ["F153–Al144"]}, "outcome": "No barrier was found along this path. DFT followed it downhill to the reacted state. It starts 0.56 eV below the reactants apart, with the gas's nearest atom 2.1 Å from one of the surface's. That took a rough scan of the bonds' lengths out of a shallow minimum, which rose by no more than 0.04 eV. The gas can also stay whole, as the adsorbed complex, and the barrier from that is unknown. The step's largest rise is from the path's end to the products apart.", "values": [{"quantity": "barrier from the path's start to its end", "definition": "No saddle was found, in r²SCAN+rVV10. The other methods didn't test that.", "eV": {"r²SCAN+rVV10": 0.0}}, {"quantity": "largest rise", "definition": "Each method's own largest rise from one state to a later one, between the reactants and the products, among the states that it calculated. In r²SCAN+rVV10 it's from the path's end to the products apart.", "eV": {"r²SCAN+rVV10": 1.19, "HSE06-D3(BJ)": 1.13, "rev-vdW-DF2": 0.86, "RPBE": 0.8, "ωB97M-V": 1.18}, "agreement": "The slab's 4 methods with dispersion span 0.33 eV, or 28% of r²SCAN+rVV10's value.", "zero_point_term_to_add_eV": {"r²SCAN+rVV10": -0.03}}, {"quantity": "adsorption energy", "definition": "The energy of the adsorbed complex less that of the reactants apart. It's negative where the gas binds. That state is a chemically bound adduct, with Sn155–F148 formed. Only places near the reacting sites were searched.", "eV": {"r²SCAN+rVV10": -0.72, "HSE06-D3(BJ)": -0.72, "rev-vdW-DF2": -0.51, "RPBE": 0.33, "ωB97M-V": -0.68}, "agreement": "The slab's 4 methods with dispersion agree on the sign, and span 0.21 eV, or 29% of r²SCAN+rVV10's value. RPBE, without dispersion, has the opposite sign to r²SCAN+rVV10.", "zero_point_term_to_add_eV": {"r²SCAN+rVV10": 0.02}}, {"quantity": "reaction energy", "definition": "The energy of the products apart less that of the reactants apart. It's negative where the step releases energy. The surface after was relaxed from this path's end, and may not be in its lowest form.", "eV": {"r²SCAN+rVV10": 0.52, "HSE06-D3(BJ)": 0.51, "rev-vdW-DF2": 0.54, "RPBE": 0.55, "ωB97M-V": 0.53}, "agreement": "The slab's 4 methods with dispersion agree on the sign, and span 0.03 eV, or 6% of r²SCAN+rVV10's value. RPBE, without dispersion, has the same sign as r²SCAN+rVV10.", "zero_point_term_to_add_eV": {"r²SCAN+rVV10": -0.01}}, {"quantity": "reaction energy before anything leaves", "definition": "The energy of the path's end less that of the reactants apart.", "eV": {"r²SCAN+rVV10": -0.67, "HSE06-D3(BJ)": -0.62, "rev-vdW-DF2": -0.33, "RPBE": 0.8, "ωB97M-V": -0.66}, "agreement": "The slab's 4 methods with dispersion agree on the sign, and span 0.34 eV, or 51% of r²SCAN+rVV10's value. RPBE, without dispersion, has the opposite sign to r²SCAN+rVV10.", "zero_point_term_to_add_eV": {"r²SCAN+rVV10": 0.02}}, {"quantity": "desorption energy of what leaves", "definition": "The energy of the products apart less that of the path's end. It includes the surface's relaxation afterwards, and no barrier to it was searched for.", "eV": {"r²SCAN+rVV10": 1.19, "HSE06-D3(BJ)": 1.13, "rev-vdW-DF2": 0.86, "RPBE": -0.25, "ωB97M-V": 1.18}, "agreement": "The slab's 4 methods with dispersion agree on the sign, and span 0.33 eV, or 28% of r²SCAN+rVV10's value. RPBE, without dispersion, has the opposite sign to r²SCAN+rVV10.", "zero_point_term_to_add_eV": {"r²SCAN+rVV10": -0.03}}], "notes": ["The bond Sn155–F153 is already made at the path's start, so the reagent is chemically bound there, and any barrier to that bond's forming is unknown.", "DFT also converged a saddle of a proposed path, at -0.01 eV from the reactants apart, which isn't on the path that is given."], "states": {"about": "All of these are r²SCAN+rVV10's, unless a key names another method. An atom's number is its place in the cell, and a bonded neighbour is any atom within about 1.3 times the sum of the covalent radii, which at a saddle can be a mere contact. Energies count from the surface before the step, with any arriving gas far away. A slab's gap and edges are those of the whole thin slab at its k-points, surface states and underside included, so they aren't the material's own. Where a molecule has no bound empty level, its LUMO is a state of its box. The dipole is the whole cell's, and is positive where its positive end is on top.", "in_order": [{"state": "the surface before the step", "is": "a minimum", "lengths_Å": {"F153–Al144": 1.63}, "bonded_neighbours_Å": {"Al144": "F153 1.63, F137 1.87, O130 1.75, O125 1.75", "F153": "Al144 1.63"}, "bader_charges_e": {"Al144": 2.6, "F153": -0.86}, "gap_eV": {"r²SCAN+rVV10": 6.53, "HSE06-D3(BJ)": 7.62}, "band_edges_from_the_vacuum_eV": {"r²SCAN+rVV10": {"highest_filled": -10.26, "lowest_empty": -3.73}, "HSE06-D3(BJ)": {"highest_filled": -11.18, "lowest_empty": -3.56}}, "dipole_e_Å": -0.01}, {"state": "the arriving gas", "is": "a molecule of SnCl₄", "lengths_Å": {"Sn155–Cl158": 2.3}, "bonded_neighbours_Å": {"Sn155": "Cl156 2.29, Cl157 2.29, Cl158 2.30, Cl159 2.30", "Cl158": "Sn155 2.30"}, "bader_charges_e": {"Sn155": 2.08, "Cl158": -0.52}, "homo_lumo_gap_eV": {"r²SCAN+rVV10": 4.75, "HSE06-D3(BJ)": 5.72}}, {"state": "the adsorbed complex", "is": "a minimum off the path, the lowest that was found with the gas whole, which may lie at another site", "energy_eV": -0.72, "lengths_Å": {"Sn155–Cl158": 2.45, "Cl158–Al141": 2.38, "Sn155–F148": 2.35}, "bonded_neighbours_Å": {"Al141": "F148 1.71, F134 2.09, O133 1.76, O121 1.76, Cl158 2.38", "F148": "Al141 1.71, Sn155 2.35", "Sn155": "Cl157 2.28, Cl156 2.29, Cl159 2.30, Cl158 2.45, F148 2.35", "Cl158": "Al141 2.38, Sn155 2.45"}, "bader_charges_e": {"Al141": 2.59, "F148": -0.87, "Sn155": 2.14, "Cl158": -0.64, "sum over the atoms from the gas": 0.04}, "gap_eV": {"r²SCAN+rVV10": 4.2, "HSE06-D3(BJ)": 5.18}, "dipole_e_Å": 0.51, "other_bonds_since_the_reactants": "Al141–Cl158 and F148–Sn155 formed"}, {"state": "the path's start", "is": "a minimum", "energy_eV": -0.56, "lengths_Å": {"Cl158–Al144": 2.19, "Sn155–F153": 2.08, "Sn155–Cl158": 2.81, "F153–Al144": 1.83}}, {"state": "the path's end", "is": "a minimum", "energy_eV": -0.67, "lengths_Å": {"Cl158–Al144": 2.1, "Sn155–F153": 2.07, "Sn155–Cl158": 4.23, "F153–Al144": 1.84}, "bonded_neighbours_Å": {"Al144": "O130 1.78, O125 1.78, F153 1.84, Cl158 2.10", "F153": "Al144 1.84, Sn155 2.07", "Sn155": "F153 2.07, F151 2.35, Cl156 2.27, Cl159 2.28, Cl157 2.29", "Cl158": "Al144 2.10"}, "bader_charges_e": {"Al144": 2.57, "F153": -0.83, "Sn155": 2.25, "Cl158": -0.81}, "gap_eV": {"r²SCAN+rVV10": 3.53, "HSE06-D3(BJ)": 4.52}, "dipole_e_Å": 0.8, "other_bonds_since_the_reactants": "F151–Sn155 formed, and F137–Al144 parted"}, {"state": "the surface after the step", "is": "a minimum", "lengths_Å": {"Cl158–Al144": 2.06}, "bonded_neighbours_Å": {"Al144": "O130 1.75, O125 1.76, F137 1.88, Cl158 2.06", "Cl158": "Al144 2.06"}, "bader_charges_e": {"Al144": 2.56, "Cl158": -0.81}, "gap_eV": {"r²SCAN+rVV10": 5.87, "HSE06-D3(BJ)": 6.73}, "band_edges_from_the_vacuum_eV": {"r²SCAN+rVV10": {"highest_filled": -9.48, "lowest_empty": -3.61}, "HSE06-D3(BJ)": {"highest_filled": -10.17, "lowest_empty": -3.44}}, "dipole_e_Å": 0.08}, {"state": "the leaving gas", "is": "a molecule of SnCl₃F", "lengths_Å": {"Sn155–F153": 1.9}, "bonded_neighbours_Å": {"F153": "Sn155 1.90", "Sn155": "F153 1.90, Cl156 2.29, Cl159 2.29, Cl157 2.29"}, "bader_charges_e": {"F153": -0.69, "Sn155": 2.24}, "homo_lumo_gap_eV": {"r²SCAN+rVV10": 4.89, "HSE06-D3(BJ)": 5.87}}]}, "structures": {"about": "Positions in Å of the reacting groups and the atoms that hold them, with the vacuum along +z. The minima and saddles are r²SCAN+rVV10's. The slab is periodic in its plane, so two bonded atoms may be printed a cell apart.", "the path's start": "O125 6.86 0.44 14.75; O130 4.08 -0.04 14.79; F137 5.08 2.59 14.67; Al144 5.39 0.70 15.69; F151 6.20 -3.58 17.12; F153 5.83 -0.54 16.96; Sn155 6.37 0.11 18.87; Cl156 4.57 0.18 20.27; Cl157 7.48 -1.82 19.35; Cl158 4.93 2.02 17.37; Cl159 7.97 1.75 18.80", "the path's end": "O125 6.86 0.41 14.77; O130 4.10 -0.07 14.81; F137 5.09 2.66 14.65; Al144 5.43 0.56 15.81; F151 6.06 -3.41 17.05; F153 5.87 -0.85 16.91; Sn155 6.76 -1.75 18.55; Cl156 5.01 -2.52 19.78; Cl157 8.66 -3.01 18.25; Cl158 5.02 1.92 17.36; Cl159 7.47 0.24 19.43"}, "run_times": ["search for a molecule's low forms with the learned potential OrbMol-v2, 2 runs (5 atoms): 13 to 14 s each on 8 vCPUs (AMD EPYC).", "search for the step's paths with the learned potential PET-MAD and D3(BJ) (159 atoms): 7,813 s on 16 vCPUs (AMD EPYC).", "r²SCAN+rVV10 relaxation, with the learned potential PET-MAD choosing the steps, 7 runs (154 to 159 atoms): 84 to 509 s each on 16 vCPUs (AMD EPYC, Intel Xeon).", "r²SCAN+rVV10 single point, with a search for lower electronic states, 8 runs (154 to 159 atoms): 65 to 293 s each on 16 vCPUs (AMD EPYC, Intel Xeon).", "r²SCAN+rVV10 relaxation of a molecule in the DFT code, with the learned potential PET-MAD choosing the steps, 3 runs (5 atoms): 15 to 51 s each on 8 vCPUs (AMD EPYC, Intel Xeon).", "r²SCAN+rVV10 single point of a molecule in the DFT code, with a search for lower electronic states, 5 runs (5 atoms): 20 to 41 s each on 8 vCPUs (AMD EPYC).", "r²SCAN+rVV10 search for saddles and their ends in the DFT code, with the learned potential PET-MAD choosing the steps (159 atoms): 2,138 s on 16 vCPUs (AMD EPYC).", "rev-vdW-DF2 single point of a molecule in the DFT code, with a search for lower electronic states, 4 runs (5 atoms): 17 to 21 s each on 8 vCPUs (AMD EPYC).", "RPBE single point of a molecule in the DFT code, with a search for lower electronic states, 4 runs (5 atoms): 9 to 12 s each on 8 vCPUs (AMD EPYC).", "HSE06-D3(BJ) single point of a molecule in the DFT code, with a search for lower electronic states, 2 runs (5 atoms): 20 to 21 s each on 8 vCPUs (AMD EPYC).", "ωB97M-V single point of a molecule in the DFT code, with a search for lower electronic states, 2 runs (5 atoms): 48 to 51 s each on 8 vCPUs (AMD EPYC).", "rev-vdW-DF2 single point, with a search for lower electronic states, 2 runs (154 atoms): 49 to 64 s each on 16 vCPUs (AMD EPYC).", "RPBE single point, with a search for lower electronic states, 2 runs (154 atoms): 32 to 48 s each on 16 vCPUs (AMD EPYC).", "HSE06-D3(BJ) single point, with a search for lower electronic states, 2 runs (154 atoms): 13 to 18 s each on one H200.", "ωB97M-V single point, with a search for lower electronic states, 2 runs (154 atoms): 26 to 31 s each on one H200.", "rev-vdW-DF2 single points on 3 structures in the DFT code, with a search for lower electronic states (159 atoms): 203 s on 16 vCPUs (AMD EPYC).", "RPBE single points on 3 structures in the DFT code, with a search for lower electronic states (159 atoms): 244 s on 16 vCPUs (Intel Xeon).", "HSE06-D3(BJ) single points on 3 structures in the DFT code, with a search for lower electronic states (159 atoms): 45 s on one H100.", "ωB97M-V single points on 3 structures in the DFT code, with a search for lower electronic states (159 atoms): 100 s on one H100.", "r²SCAN+rVV10 force constants by finite differences in the DFT code, 4 runs (154 to 159 atoms): 646 to 896 s each on 16 vCPUs (AMD EPYC, Intel Xeon).", "r²SCAN+rVV10 force constants by finite differences in the DFT code, 2 runs (5 atoms): 96 to 98 s each on 8 vCPUs (AMD EPYC).", "search for low forms with the learned potential PET-MAD and D3(BJ) (154 atoms): 2,393 s on 16 vCPUs (AMD EPYC).", "r²SCAN+rVV10 relaxation of a molecule in the DFT code, with the learned potential OrbMol-v2 choosing the steps, 2 runs (5 atoms): 16 to 20 s each on 16 vCPUs (AMD EPYC).", "HSE06-D3(BJ) single point of a molecule in the DFT code, with a search for lower electronic states, 2 runs (5 atoms): 8 to 11 s each on one H200.", "ωB97M-V single point of a molecule in the DFT code, with a search for lower electronic states, 2 runs (5 atoms): 11 to 16 s each on one H200."]}